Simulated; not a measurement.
{"material": "amorphous Hf₆₈Ta₂₆Zr₆ oxide", "family": "amorphous high-κ oxides", "design": {"base": "Hf", "second": "Ta", "second_percent": 26, "third": "Zr", "third_percent": 6, "fourth": null, "fourth_percent": 0, "nitrogen": 0}, "nominal_atomic_percent": {"Hf": 21.73, "O": 68.05, "Ta": 8.31, "Zr": 1.92}, "method": "One cell of this glass, which learned potentials quenched from the melt and DFT then relaxed. One cell's values scatter about the glass's. Springs kept the hot anions from pairing. So fast a quench leaves more disorder than a real glass has, and the composition may really crystallise or unmix. VASP then calculated the cells in r²SCAN+rVV10 at one k-point, without spin. A cell counts as relaxed if no force is over 0.15 eV/Å. A learned potential proposes how the ions follow a strain or a field, and directions in which it slides are pinned. That can leave one cell's modulus a fifth too high. The moduli are Voigt's averages, an upper bound. Neighbours are counted within 1.32 times the cation's usual distance to its three nearest anions, and their means are over the cations. The mean bond length averages each kind of bond's median. The formation energy is from the elements' crystals and molecules, whose runs had their own cutoff and k-meshes, with no correction. The electrons' responses are plain r²SCAN's. The spectrum is of independent electrons on a finer mesh, with the empty bands raised by HSE06's shift. Tauc's line is fitted where α is 30,000 to 200,000 per cm, and no gap is given where it ends well below the cells' lowest transitions. The index is at 633 nm, from ε∞ in a finite field, with that spectrum's dispersion.", "check_against_measurements": {"summary": "Against measurements on dense films and bulk glasses of oxides and oxynitrides, this method's mean error, and its root-mean-square error in a change, were: density 1% low and 5% (45 cases); Young's modulus 18% low and 21% (29 cases); index 1% high and 3% (34 cases); dielectric constant κ 3% low and 37% (76 cases); Tauc gap 13% low and 23% (31 cases, and 1 with no value). Over amorphous materials of all sorts, they were 1% high and 2% for 50 bond lengths, and 1% high and 13% for 53 coordination numbers. No formation energy or thermal conductivity was compared.", "properties": {"density": {"bar": "met", "least_change_taken_as_resolved": "12%"}, "Young's modulus": {"bar": "missed, with an error in a change of 21% (23% among films), against a bar of 11% and 64% for predicting no change", "least_change_taken_as_resolved": "26%"}, "refractive index": {"bar": "missed, with an error in a change of 4.1% among films, against a bar of 3.5% and 19% for predicting no change", "least_change_taken_as_resolved": "7%"}, "dielectric constant κ": {"bar": "missed, with an error in a change of 37% (45% among films), against a bar of 15% and 90% for predicting no change", "least_change_taken_as_resolved": "57%"}, "Tauc gap": {"bar": "missed, with an error in a change of 23%, against a bar of 9% and 39% for predicting no change", "least_change_taken_as_resolved": "26%"}, "mean bond length": {"bar": "missed, with an error in a change of 2.7% among films, against a bar of 2% and 22% for predicting no change", "least_change_taken_as_resolved": "4%"}, "mean coordination number": {"bar": "missed, with an error in a change of 13% (15% among films), against a bar of 10% and 69% for predicting no change", "least_change_taken_as_resolved": "17%"}}}, "atoms_in_the_cell": {"Hf": 21, "O": 66, "Ta": 8, "Zr": 2}, "density_g_per_cm3": 8.833, "youngs_modulus_gpa": 157.682, "mean_coordination": 6.323, "mean_bond_length_angstrom": 2.084, "formation_energy_ev_per_atom": -3.526, "static_dielectric_constant": 17.523, "refractive_index": 2.119, "tauc_gap_ev": 4.89, "bulk_modulus_gpa": 129.34, "shear_modulus_gpa": 60.796, "electronic_dielectric_constant": 4.342, "hse06_gap_between_levels_at_gamma_ev": 4.985, "failures": [], "structure_from_the_learned_potential": {"cubic_cell_side_angstrom": 10.707, "positions_angstrom": {"Hf": [[0.401, 7.038, 3.876], [2.364, 7.65, 0.515], [5.883, 8.794, 1.441], [10.488, 4.072, 2.673], [8.369, 7.39, 6.763], [3.304, 9.908, 6.291], [7.95, 1.503, 5.973], [6.779, 3.758, 8.64], [0.148, 9.51, 6.999], [5.051, 1.163, 8.107], [2.887, 2.92, 3.098], [7.124, 6.002, 0.109], [9.662, 7.776, 1.108], [10.279, 4.068, 6.473], [5.59, 6.922, 4.882], [4.701, 1.606, 0.65], [9.695, 3.023, 10.333], [2.924, 10.001, 2.473], [5.421, 7.751, 8.4], [8.288, 0.798, 1.513], [2.386, 4.498, 0.369]], "O": [[9.428, 0.425, 3.292], [0.506, 1.558, 9.922], [9.145, 6.438, 10.198], [9.754, 2.406, 5.39], [3.866, 8.868, 0.892], [2.93, 1.266, 1.998], [0.367, 4.037, 0.656], [3.012, 3.256, 5.157], [6.281, 4.951, 1.596], [1.285, 0.133, 5.928], [3.702, 1.018, 9.708], [7.245, 10.046, 2.668], [2.102, 6.76, 4.796], [6.257, 5.632, 9.025], [6.713, 10.283, 0.019], [10.255, 4.264, 8.746], [0.9, 2.656, 7.265], [9.371, 9.903, 0.475], [1.139, 5.67, 7.209], [7.131, 0.671, 7.872], [8.089, 3.146, 7.217], [3.253, 1.175, 7.175], [0.886, 2.435, 3.559], [9.716, 10.279, 8.566], [6.385, 6.905, 6.842], [6.596, 2.041, 1.73], [1.758, 7.949, 2.358], [3.903, 3.34, 1.158], [3.457, 6.082, 0.698], [7.691, 7.59, 1.355], [7.57, 7.63, 4.832], [1.402, 6.058, 9.957], [9.059, 5.633, 7.081], [2.53, 3.391, 9.352], [10.391, 6.137, 2.159], [7.551, 8.65, 8.352], [8.514, 1.35, 10.175], [10.017, 8.144, 5.472], [0.439, 8.258, 10.375], [1.932, 4.507, 2.469], [1.246, 10.411, 3.486], [1.489, 10.344, 8.569], [9.461, 2.445, 1.615], [1.905, 8.478, 6.755], [5.843, 7.647, 10.387], [4.919, 2.697, 3.644], [5.348, 7.857, 3.142], [1.679, 10.177, 0.776], [9.448, 10.613, 5.795], [9.856, 8.491, 2.954], [4.225, 8.072, 5.838], [4.18, 5.489, 5.977], [10.622, 5.059, 4.631], [6.987, 10.414, 5.209], [4.95, 10.681, 2.049], [7.35, 2.123, 4.158], [5.862, 2.282, 9.68], [3.903, 10.473, 4.434], [5.598, 1.708, 5.934], [3.582, 7.049, 8.309], [7.954, 4.094, 10.277], [8.472, 4.329, 3.066], [4.79, 9.791, 7.808], [6.017, 4.77, 4.499], [5.066, 3.414, 7.511], [10.136, 7.783, 7.962]], "Ta": [[1.961, 1.842, 8.528], [6.767, 3.731, 2.929], [0.433, 10.269, 10.185], [0.195, 0.885, 4.448], [10.59, 6.147, 8.886], [7.91, 10.361, 9.236], [4.755, 3.565, 5.6], [2.704, 6.631, 6.585]], "Zr": [[8.532, 9.374, 4.227], [5.78, 0.65, 3.894]]}}, "structure_relaxed_by_dft": {"cubic_cell_side_angstrom": 10.655, "positions_angstrom": {"Hf": [[0.413, 7.001, 3.84], [2.384, 7.611, 0.447], [5.849, 8.755, 1.425], [10.438, 4.05, 2.66], [8.32, 7.353, 6.718], [3.281, 9.871, 6.286], [7.906, 1.492, 5.941], [6.744, 3.748, 8.603], [0.138, 9.467, 6.962], [5.042, 1.159, 8.076], [2.875, 2.904, 3.079], [7.069, 5.976, 0.111], [9.611, 7.724, 1.084], [10.207, 4.033, 6.444], [5.551, 6.883, 4.85], [4.677, 1.566, 0.656], [9.654, 3.009, 10.287], [2.913, 9.904, 2.475], [5.386, 7.704, 8.345], [8.241, 0.8, 1.512], [2.403, 4.481, 0.371]], "O": [[9.392, 0.414, 3.258], [0.513, 1.562, 9.865], [9.077, 6.409, 10.135], [9.704, 2.395, 5.334], [3.849, 8.87, 0.823], [2.928, 1.237, 2.012], [0.389, 3.997, 0.657], [2.979, 3.217, 5.141], [6.212, 4.93, 1.592], [1.288, 0.156, 5.925], [3.665, 1.015, 9.656], [7.209, 9.992, 2.65], [2.115, 6.759, 4.769], [6.177, 5.606, 8.983], [6.648, 10.267, 0.029], [10.196, 4.229, 8.701], [0.889, 2.654, 7.211], [9.285, 9.835, 0.445], [1.119, 5.652, 7.178], [7.111, 0.672, 7.833], [8.065, 3.139, 7.175], [3.254, 1.182, 7.129], [0.886, 2.405, 3.507], [9.673, 10.25, 8.517], [6.357, 6.845, 6.797], [6.556, 2.04, 1.709], [1.782, 7.902, 2.308], [3.892, 3.305, 1.16], [3.495, 6.059, 0.677], [7.641, 7.539, 1.371], [7.516, 7.579, 4.78], [1.388, 6.013, 9.921], [9.009, 5.607, 7.078], [2.543, 3.395, 9.286], [10.354, 6.102, 2.121], [7.513, 8.598, 8.31], [8.48, 1.347, 10.119], [9.966, 8.094, 5.433], [0.439, 8.215, 10.3], [1.941, 4.513, 2.467], [1.249, 10.303, 3.507], [1.508, 10.281, 8.532], [9.398, 2.449, 1.618], [1.887, 8.444, 6.735], [5.823, 7.628, 10.322], [4.907, 2.69, 3.641], [5.256, 7.86, 3.136], [1.632, 10.15, 0.814], [9.409, 10.56, 5.756], [9.826, 8.445, 2.918], [4.218, 8.032, 5.864], [4.155, 5.454, 5.965], [10.579, 5.042, 4.607], [6.958, 10.337, 5.2], [4.932, 10.61, 2.052], [7.327, 2.092, 4.115], [5.843, 2.265, 9.648], [3.879, 10.416, 4.434], [5.595, 1.694, 5.909], [3.524, 7.039, 8.315], [7.908, 4.085, 10.236], [8.432, 4.34, 3.056], [4.779, 9.742, 7.792], [5.994, 4.75, 4.491], [5.041, 3.382, 7.49], [10.069, 7.759, 7.917]], "Ta": [[1.959, 1.84, 8.483], [6.73, 3.712, 2.912], [0.425, 10.221, 10.135], [0.202, 0.876, 4.428], [10.532, 6.117, 8.828], [7.87, 10.298, 9.205], [4.724, 3.547, 5.58], [2.69, 6.609, 6.567]], "Zr": [[8.499, 9.31, 4.19], [5.746, 0.627, 3.889]]}}, "run_times": ["melt and quench on the learned potential PET-MAD-S 1.6 (with VASP's single points, to correct its pressure), 6 runs (97 to 100 atoms): 3,996 to 7,739 s each on 4 vCPUs (AMD EPYC, Intel Xeon).", "r²SCAN+rVV10 relaxation in VASP, 6 runs (97 to 100 atoms): 358 to 559 s each on 16 vCPUs (AMD EPYC).", "r²SCAN response to a field in VASP, 4 runs (97 to 100 atoms): 1,640 to 1,976 s each on 16 vCPUs (AMD EPYC).", "r²SCAN+rVV10 force constants in VASP, 4 runs (97 to 100 atoms): 487 to 813 s each on 16 vCPUs (AMD EPYC, Intel Xeon).", "r²SCAN+rVV10 elastic constants in VASP, 6 runs (97 to 100 atoms): 930 to 1,490 s each on 16 vCPUs (AMD EPYC, Intel Xeon).", "HSE06 levels in VASP, 4 runs (97 to 100 atoms): 274 to 375 s each on 16 vCPUs (AMD EPYC).", "r²SCAN optical spectrum in VASP, 4 runs (97 to 100 atoms): 541 to 926 s each on 16 vCPUs (AMD EPYC, Intel Xeon)."]}